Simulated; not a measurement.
{"formula": "Ba3MgU2O9", "space_group": "P-3m1", "property": "magnetic ground state among collinear orders", "method": {"name": "r²SCAN+U (U = 1 eV on uranium)", "program": "dft", "known_error": "On oxides and halides of Ce and uranium we have tested it on only two measured magnets, which are too few to give its error."}, "notes": ["The moments are spins alone, and a site's is that within a sphere whose radius is about 0.4 of its atom's shortest bond.", "The values with spin–orbit coupling rest on a further run, with no atom moved and the spins started along c. All the others leave it out. A small change in an actinide's spin doesn't show that the coupling matters little.", "The moments on uranium are the spins alone, without the orbital moment, which opposes the spin and is usually as large or larger. The real moments on uranium, and their order, may be quite different, or they may vanish.", "In our tests on UO₂, CeO₂ and CeF₃, the gap in r²SCAN+U was about 1 to 3 eV too narrow (against the measured gaps in Chen and Kaltsoyannis, J. Phys. Chem. C 126, 11426, 2022; Lukens et al., Chemical Science, 2023; and Itoh et al., Journal of Luminescence, 2009).", "With spin–orbit coupling a gap in r²SCAN+U is usually too narrow, so it needn't be nearer the real one than the gap without."], "caution": "Some of these results are doubtful; see the notes after them.", "structure": {"cell": {"a": 6.034, "c": 7.456}, "sites": [["Ba", "1a", 0, 0, 0], ["Ba", "2d", "1/3", "2/3", 0.3485], ["Mg", "1b", 0, 0, 0.5], ["U", "2d", "1/3", "2/3", 0.8213], ["O", "3e", 0.5, 0, 0], ["O", "6i", 0.1665, 0.8335, 0.6649]], "relaxed_in": "r²SCAN+U (U = 1 eV on uranium)", "starting_structure": "a calculated one from the Alexandria database"}, "values": {"magnetic_order": "antiferromagnetic", "kind_of_order_is_decided_in_this_method": true, "net_moment_μB_per_formula_unit": 0.0, "site_moments_μB": {"U": [0.88, -0.88]}, "with_spin_orbit": {"sizes_of_spin_moments_μB": {"U": 0.82}}, "without_it_on_the_same_k_points": {"sizes_of_spin_moments_μB": {"U": 0.88}}, "list_of_orders": [{"order": "the ground state's order (spins opposed in all of the U–U pairs at 4.39 Å and all at 5.92 Å)", "energy_meV_per_magnetic_atom": -7.1}, {"order": "spins opposed in all of the U–U pairs at 4.39 Å and none at 5.92 Å", "energy_meV_per_magnetic_atom": -7.0}, {"order": "spins opposed in 2/3 of the U–U pairs at 4.39 Å and 2/3 at 5.92 Å", "energy_meV_per_magnetic_atom": -4.9}, {"order": "spins opposed in 2/3 of the U–U pairs at 4.39 Å and 1/3 at 5.92 Å", "energy_meV_per_magnetic_atom": -4.9}, {"order": "parallel spins", "energy_meV_per_magnetic_atom": 0}]}, "ground_state": {"method": "r²SCAN+U", "program": "dft", "energy_above_hull_meV_per_atom": 0}, "notes_on_the_results": {"notes": ["By their coarse meshes of k-points, the list's energies can be several meV off.", "One compound that might be among its lowest competing phases, Ba₁₇U₁₁O₄₂ (from the Materials Project, space group P-1, with 70 atoms in its primitive cell), went uncalculated, so the energy above the hull may be too low.", "Spins are opposed in all of the U–U pairs at 4.39 Å and in all at 5.92 Å. The spins form alternating (001) layers, 2.7 to 4.8 Å apart. The pairs that O bridges at over 140° are U–O–U at 4.39 Å (180°), all opposed.", "This is the lowest state found from nine collinear starts. The list's distances and energies, per U, are from rougher runs with fewer k-points, on the structure relaxed from parallel spins. With the full k-points, and relaxed only where that promised a gain, this state lies 7.2 meV per U below parallel spins. Relaxing this order promised next to no gain, so its structure is the one to which the parallel start relaxed. The list leaves out further states, from −2.7 up.", "The electrons with a U may settle in several states, and this is the lowest that a search found in this cell."]}}